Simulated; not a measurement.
{"formula": "AgCl3", "space_group": "R-3m", "property": "relaxed structure and formation energy", "method": {"name": "r²SCAN+rVV10", "program": "dft"}, "notes": ["A learned potential took the relaxation's first steps, and DFT finished it. No distortion of lower symmetry was looked for, except any that an order of spins or orbitals brings, so the crystal may be unstable against one.", "The hull is built from a list of measured and predicted phases of these elements, in the same method. Most of those were relaxed by a learned potential and then loosely by DFT, which in a few left the potential's cell as it was.", "In our tests the cohesive energies of 22 transition metals missed by 0.4 eV per atom on average, and a compound carries its elements' errors in proportion.", "A label such as Cl1 counts that element's sites, in the structure's order.", "The formation energy is relative to fcc Ag and Cl₂ molecules.", "DFT overbinds the Cl₃⁻ ion. In our test of the free ion, Cl⁻ and Cl₂ bind by 1.07 eV in CCSD(T), but by 1.50 in r²SCAN and 1.29 in HSE06. So a crystal that holds it can seem more stable than it is, by about that difference for each ion. In our tests on three salts of Br₃⁻ and I₃⁻, which are measured from the solid halogens, r²SCAN and HSE06 differed by under 0.1 eV, against 0.6 to 0.7 for those of F₃⁻."], "caution": "Some of these results are doubtful; see the notes after them.", "values": {"formation_energy_eV_per_atom": -0.378, "energy_above_hull_meV_per_atom": 105, "cohesive_energy_eV_per_atom": 2.15, "band_gap_eV": 0.75, "gap_is_direct": true, "least_direct_gap_eV": 0.75, "density_g_per_cm3": 3.51, "volume_Å3_per_atom": 25.33, "magnetic_order": "none", "dimensions_of_bonding": 3, "is_polar": false, "nearest_neighbours_Å": {"Cl–Cl": 2.31, "Ag–Cl": 2.7}, "neighbours": {"Ag": "6 Cl at 2.70 Å [AgCl₆ octahedron, angles 86 to 94°]", "Cl1": "2 Cl at 2.31 Å (180° apart)", "Cl2": "1 Cl at 2.31 Å and 3 Ag at 2.70 Å"}, "shortest_distances_of_other_pairs_Å": {"Ag–Ag": 3.95}, "lowest_mixture_of_other_formulas": [{"formula": "Ag3Cl5", "space_group": "C2/m", "share_of_atoms": 0.667, "formation_energy_eV_per_atom": -0.621, "structure_is_by_analogy": true}, {"formula": "Cl2", "space_group": "Cmce", "share_of_atoms": 0.333, "formation_energy_eV_per_atom": -0.207, "structure_is_from": "the Materials Project"}], "energy_above_that_mixture_meV_per_atom": 105}, "structure": {"cell": {"a": 3.948, "c": 22.514}, "sites": [["Ag", "3a", 0, 0, 0], ["Cl", "3b", 0, 0, 0.5], ["Cl", "6c", 0, 0, 0.3975]], "relaxed_in": "r²SCAN+rVV10", "before_relaxation": {"source": "a calculated one from the Open Quantum Materials Database", "space_group": "R-3m", "cell": {"a": 4.124, "c": 22.137}, "sites": [["Ag", "3a", 0, 0, 0], ["Cl", "3b", 0, 0, 0.5], ["Cl", "6c", 0, 0, 0.3953]]}}, "notes_on_the_results": {"notes": ["Through its 6 Cl, Ag shares edges with 6 Ag.", "Another structure of this formula, one built by analogy with a form of AuCl₃, in space group P2_1/c, lies 25 meV per atom below the crystal. That structure has a formation energy of −0.403 eV per atom and 24.8 Å³ per atom, and is listed with 16 atoms in its primitive cell. On its own mesh of k-points, that structure's gap is 0.5 eV in r²SCAN+rVV10 (a full calculation, which looks between those k-points, may find it up to 1 eV narrower, or closed).", "No lower state came from starting with parallel or opposed spins.", "The band gap is direct, at the zone-boundary point k = (0, 0, 1.5). Here k is in the reciprocal axes of the conventional cell.", "At its size, the gap in r²SCAN+rVV10 is typically 20 to 40% too narrow, by our tests, and can be under half the real one."], "on_the_method": {"known_error": "On compounds with a large volume per atom in our tests, it missed measured formation enthalpies by 0.06 eV per atom and volumes by 1.7% on average. Its competing phases and elements may have used any of our builds. Put on one zero, their energies agreed within 0.13 meV per atom in nine of ten, but about one magnetic run in fifty ended in another state."}}, "run_times": {"relaxation_and_ground_state": ["The learned potential PET-MAD, first guess at the structure, which DFT may not use (4 atoms): 10 s on 4 vCPUs (AMD EPYC).", "r²SCAN+rVV10 single point, 4 runs: from 4 s (4 atoms, 64 k-points, light settings) to 9 s (4 atoms, 100 k-points, spin-polarised) on 4 vCPUs (Intel Xeon), summing to 27 s.", "r²SCAN+rVV10 relaxation (4 atoms, 100 k-points, 6 steps): 8 s on 4 vCPUs (Intel Xeon).", "r²SCAN+rVV10 single point with band energies, 3 runs (4 atoms, 256 k-points): from 7 s (bands at 150 k-points) to 8 s (bands at 17 k-points) on 4 vCPUs (Intel Xeon), summing to 22 s.", "Together these used 4.5 vCPU-minutes."]}}